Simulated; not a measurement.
{"formula": "Y4Al4O11", "space_group": "Pm", "property": "dielectric response", "method": {"name": "r²SCAN perturbation theory, at 0 K", "program": "dft", "known_error": "In our tests against measurements, in r²SCAN, electronic permittivities of main-group and closed-shell compounds were typically 4% too high (65 crystals), and static ones under 20 were 4% off (85, mostly measured at room temperature)."}, "notes": ["The indices and the reflectance, at normal incidence, hold well below the gap and above the vibrations, and the polarisability is by Clausius and Mossotti's relation. A single permittivity is a mean over directions, and the single index and the reflectance follow from the mean electronic permittivity. The principal indices are listed lowest first, and the birefringence is their spread.", "Tensors have x along a and y in the plane of a and b, and a Born tensor is that of the atom at its site's listed position, with a row for each direction of the field. An element's sites are numbered in the structure's order.", "The listed frequencies are harmonic, at Γ and transverse, with each degenerate set given once. Stability away from Γ wasn't calculated.", "The static permittivity is for a cell that keeps its shape, so it leaves out any part from a piezoelectric strain.", "The remaining notes are on the crystal's structure and ground state.", "The gap in r²SCAN is typically 20 to 30% too narrow, by our tests."], "caution": "Some of these results are doubtful; see the notes after them.", "structure": {"cell": {"a": 5.176, "b": 7.346, "c": 5.321, "beta": 90.16}, "sites": [["Y", "1a", 0, 0, 0], ["Y", "1a", 0.4789, 0, 0.5011], ["Y", "1b", 0.4996, 0.5, 0.6038], ["Y", "1b", 0.9801, 0.5, 0.1088], ["Al", "2c", 0.4905, 0.2509, 0.0527], ["Al", "2c", 0.9896, 0.2525, 0.554], ["O", "1a", 0.571, 0, 0.075], ["O", "1a", 0.9085, 0, 0.5735], ["O", "1b", 0.4084, 0.5, 0.0314], ["O", "2c", 0.1967, 0.2087, 0.2599], ["O", "2c", 0.2845, 0.208, 0.7585], ["O", "2c", 0.6969, 0.2939, 0.3463], ["O", "2c", 0.7841, 0.2918, 0.8473]], "relaxed_in": "r²SCAN", "starting_structure": "a calculated one from the Open Quantum Materials Database"}, "values": {"static_permittivity": 19.3, "electronic_permittivity": 4.65, "ionic_permittivity": 14.7, "refractive_index": 2.16, "principal_refractive_indices": [2.09, 2.153, 2.222], "birefringence": 0.132, "reflectance_below_the_gap": 0.134, "electronic_polarisability_Å3_per_formula_unit": 26.5, "static_permittivity_tensor": [[21.1, 0, 0.9], [0, 19.3, 0], [0.9, 0, 17.7]], "electronic_permittivity_tensor": [[4.84, 0, 0.14], [0, 4.37, 0], [0.14, 0, 4.74]], "born_charges_e": [{"site": "Y1", "mean": 4.05, "tensor": [[3.85, 0, 0.21], [0, 4.22, 0], [0.01, 0, 4.08]]}, {"site": "Y2", "mean": 4.02, "tensor": [[4.19, 0, -0.32], [0, 4.22, 0], [0.02, 0, 3.66]]}, {"site": "Y3", "mean": 3.67, "tensor": [[4.41, 0, -0.29], [0, 3.13, 0], [0.04, 0, 3.48]]}, {"site": "Y4", "mean": 3.59, "tensor": [[3.53, 0, 0.22], [0, 3.02, 0], [0.15, 0, 4.23]]}, {"site": "Al1", "mean": 3.09, "tensor": [[3.16, -0.1, 0.13], [0.09, 2.89, 0.04], [0.12, -0.08, 3.22]]}, {"site": "Al2", "mean": 2.67, "tensor": [[2.42, 0.23, -0.1], [0.03, 3.22, -0.09], [-0.25, -0.18, 2.37]]}, {"site": "O1", "mean": -2.47, "tensor": [[-2.47, 0, 0.24], [0, -2.66, 0], [0.25, 0, -2.28]]}, {"site": "O2", "mean": -2.32, "tensor": [[-2.31, 0, -0.28], [0, -2.54, 0], [-0.16, 0, -2.12]]}, {"site": "O3", "mean": -2.32, "tensor": [[-2.4, 0, 0.28], [0, -2.12, 0], [0.15, 0, -2.45]]}, {"site": "O4", "mean": -2.48, "tensor": [[-2.3, 0.27, 0.13], [0.19, -2.66, -0.44], [0.14, -0.35, -2.48]]}, {"site": "O5", "mean": -2.45, "tensor": [[-2.36, 0.09, -0.13], [0.15, -2.57, 0.13], [-0.23, 0.29, -2.41]]}, {"site": "O6", "mean": -2.47, "tensor": [[-2.81, -0.49, -0.29], [-0.42, -2.28, -0.25], [-0.29, -0.14, -2.33]]}, {"site": "O7", "mean": -2.47, "tensor": [[-2.5, 0, 0.23], [-0.08, -2.24, 0.15], [0.28, 0.13, -2.67]]}], "infrared_active_frequencies_cm-1": [128, 132, 142, 159, 164, 186, 194, 205, 226, 227, 232, 236, 248, 248, 257, 264, 274, 299, 319, 339, 355, 359, 376, 382, 392, 396, 414, 414, 427, 431, 432, 441, 455, 463, 464, 473, 483, 488, 491, 496, 512, 528, 553, 562, 575, 607, 620, 624, 647, 650, 655, 663, 694, 731], "permittivity_that_each_adds": [0.74, 0.0, 0.06, 0.26, 0.25, 0.13, 0.03, 0.05, 2.77, 1.58, 0.98, 0.01, 2.29, 0.03, 0.02, 0.01, 0.02, 0.85, 0.07, 0.0, 0.0, 0.03, 0.03, 0.09, 0.04, 0.02, 0.89, 0.01, 0.5, 0.93, 0.03, 0.26, 0.27, 0.3, 0.0, 0.25, 0.04, 0.05, 0.3, 0.04, 0.14, 0.0, 0.05, 0.01, 0.0, 0.0, 0.0, 0.09, 0.07, 0.01, 0.0, 0.07, 0.0, 0.0], "other_optical_frequencies_cm-1": [], "highest_polar_longitudinal_frequency_cm-1": 750}, "ground_state": {"method": "r²SCAN", "program": "dft", "energy_above_hull_meV_per_atom": 81, "magnetic_order": "none"}, "notes_on_the_results": {"notes": ["The k-mesh may be coarse for the vibrations. It wasn't refined further, since a small error in their forces would change the static permittivity by under 4%.", "Of the 14.7 that the ions add to the mean permittivity, 2.77 comes from the vibration at 226 cm⁻¹ (kinetic energy 44% Y, 43% O and 14% Al), 2.29 from that at 248 cm⁻¹ (45% Y, 39% O and 16% Al) and 1.58 from that at 227 cm⁻¹ (60% Y and 35% O). The lowest vibration that adds 0.1 or more is at 128 cm⁻¹ (93% Y), and adds 0.74. The polar vibrations' mean frequency, weighted by what each adds and taken over inverse squares, is 243 cm⁻¹.", "The lowest optical vibration's kinetic energy is 93% Y, and the highest one's 99% O."]}, "run_times": {"this_property": ["r²SCAN DFPT Γ-point phonons, permittivity and Born charges with their ground state (19 atoms, 72 k-points, further k-points of its own for the field's response): 36 s on 16 vCPUs (AMD EPYC)."]}}